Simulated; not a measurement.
{"formula": "ScInTe3", "space_group": "Cmc2_1", "property": "point defect", "of": {"defect": "Mg on Sc's site"}, "method": {"name": "HSE06 supercell at one k-point, with the atoms held where r²SCAN+rVV10 left them after a search in PBEsol, and corrected for its size", "program": "VASP 6.6.1, with our DFT code for the band gap and the permittivities, and pydefect 0.10.1 for the correction", "known_error": "Only two deep acceptors' levels were checked, which were 0.06 and 0.13 eV deeper than measured."}, "notes": ["Charges from +1 to −1 were calculated, in a supercell of 50 atoms whose images lie 11.1 Å apart. There, at one mean-value k-point, away from Γ, VASP relaxed nine defect structures with PBEsol, and then, with r²SCAN+rVV10, the best at each charge that the defect held. A relaxation stops, often at its first step in the second functional, once it is predicted to gain under 4 meV more in the first or 8 meV in the second, and that gain is counted. One that runs out of steps may have up to 50 meV left. The size correction (after Kumagai and Oba) uses a static permittivity of 9.3 to 18.2 by axis.", "Only the nearest neighbours are listed, so longer bonds may be left out.", "A shallow level's depth isn't the hybrid's own, since the model takes its mass and permittivity from the study in r²SCAN.", "The remaining notes are on the crystal's structure and ground state.", "Without spin–orbit coupling, a narrow gap in r²SCAN+rVV10 of a compound of Sb, Te, Hg or Tl can be too wide as well as too narrow.", "With spin–orbit coupling a gap in r²SCAN+rVV10 is usually too narrow, so it needn't be nearer the real one than the gap without."], "caution": "Some of these results are doubtful; see the notes after them.", "values": {"host_band_gap_eV": 1.16, "stable_charges": [0, -1], "transition_levels": [{"charges": "0/-1", "above_valence_band_eV": 0.03, "below_conduction_band_eV": 1.13, "kind": "shallow acceptor"}]}, "structure": {"cell": {"a": 4.281, "b": 21.829, "c": 7.065}, "sites": [["Sc", "4a", 0, 0.1675, 0], ["In", "4a", 0, 0.3809, 0.0804], ["Te", "4a", 0, 0.0582, 0.7542], ["Te", "4a", 0, 0.2683, 0.2816], ["Te", "4a", 0, 0.3964, 0.695]], "relaxed_in": "r²SCAN+rVV10", "starting_structure": "a calculated one from the Alexandria database"}, "ground_state": {"method": "r²SCAN+rVV10", "program": "our DFT code", "energy_above_hull_meV_per_atom": 18, "magnetic_order": "none"}, "notes_on_the_results": {"notes": ["VASP then ran HSE06 on two of the defect's structures and on the perfect cell, with the atoms held. Those are the states that were stable in r²SCAN or might become so, and the hybrid hasn't tested any other charge. The valence-band top is the perfect cell's highest level, moved by r²SCAN's step from its k-point to the true top, and the gap of 1.2 eV is HSE06's by our DFT code. These values leave out spin–orbit coupling, which narrows the ground state's gap by 0.27 eV.", "As the Fermi level rises through the gap, the defect's charge goes from 0 to −1. (0/−1) is shallow: no deeper state of its hole was found, and a hydrogen-like model with a calculated band mass of 0.44 free-electron masses binds it by roughly 0.029 eV. No positive state was found to be stable in the gap.", "Counting from the valence-band top, the study from r²SCAN+rVV10's energies, in the same gap, has (0/−1) shallow, about 0.029 eV from the valence-band top by a hydrogen-like model.", "At a charge of −1, it has 6 Te at 2.93 to 3.06 Å, where Sc had 6 Te at 2.90 to 2.99 Å.", "In HSE06 some of the charge is in a band at a charge of 0, so that state is left out.", "These further numbers aren't settled. A state at a charge of 0 isn't counted, since some of the charge is in a band. If it is counted, then by HSE06's own states, at 0 and −1, (0/−1) lies 0.11 eV inside the valence band. The energy of so spread a hole depends on the cell. At its one k-point, the perfect crystal's highest filled level lies 0.35 eV below the valence-band top, and the hole gains up to 0.08 eV by exchange with itself."]}, "run_times": {"this_property": ["Our DFT code, r²SCAN single point, 2 runs (10 atoms): 9 s (36 k-points) and 17 s (120 k-points) on 4 vCPUs (AMD EPYC 9R45).", "Our DFT code, r²SCAN single point with band energies (10 atoms, 60 k-points, bands at 103 k-points): 14 s on 16 vCPUs (AMD EPYC).", "Our DFT code, r²SCAN single point with band energies, 2 runs (10 atoms): 17 s (60 k-points, bands at 16 k-points) and 19 s (80 k-points, bands at 4 k-points) on 4 vCPUs.", "Our DFT code, HSE06 single point (10 atoms, 80 k-points): 1.8 min on 32 vCPUs (AMD EPYC).", "Our DFT code, r²SCAN DFPT Γ-point phonons, permittivity and Born charges with their ground state (10 atoms, 60 k-points, 240-point k-mesh for the density and further k-points of its own for the field's response): 16 min on 4 vCPUs (Intel Xeon Platinum 8488C).", "pydefect, finite-size charge corrections, 9 runs: 2 s each on 4 vCPUs (AMD EPYC), summing to 18 s.", "Its runs, timed or not, include those on the perfect crystal, and the semilocal search for the defect's structures."]}}